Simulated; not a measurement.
{"formula": "Rb3GdBr6", "space_group": "C2", "property": "magnetic ground state among collinear orders", "method": {"name": "r²SCAN+rVV10", "program": "dft", "known_error": "On compounds whose moments are Gd's in our tests, it told rightly whether a magnet has a net moment or is an antiferromagnet in 74 of 88, and gave a net moment to 14 of the 68 antiferromagnets. Its competing phases and elements may have used any of our builds. Put on one zero, their energies agreed within 0.13 meV per atom in nine of ten, but about one magnetic run in fifty ended in another state."}, "notes": ["The moments are spins alone, and a site's is that within a sphere whose radius is about 0.4 of its atom's shortest bond.", "The gap of a halide in r²SCAN+rVV10 is typically 25 to 35% too narrow, by our tests."], "caution": "Some of these results are doubtful; see the notes after them.", "structure": {"cell": {"a": 8.381, "b": 13.874, "c": 7.948, "beta": 110.99}, "sites": [["Rb", "2a", 0, 0, 0], ["Rb", "2a", 0, 0.3196, 0], ["Rb", "2b", 0, 0.8457, 0.5], ["Gd", "2a", 0, 0.6556, 0], ["Br", "4c", 0.1944, 0.6588, 0.7731], ["Br", "4c", 0.2142, 0.8013, 0.2166], ["Br", "4c", 0.2212, 0.5128, 0.2204]], "relaxed_in": "r²SCAN+rVV10", "starting_structure": "a calculated one, made by putting other elements into a structure from the Materials Project or the Crystallography Open Database and relaxing it with the learned potential PET-OMat"}, "values": {"magnetic_order": "ferromagnetic", "kind_of_order_is_decided_in_this_method": false, "net_moment_μB_per_formula_unit": 7.0, "magnetisation_T": 0.19, "site_moments_μB": {"Gd": 6.97}}, "ground_state": {"method": "r²SCAN+rVV10", "program": "dft", "energy_above_hull_meV_per_atom": 70}, "notes_on_the_results": {"notes": ["The magnetic order is undecided, since the lowest states are too close to rank with confidence. One of them has opposed spins and no net moment, and the values are for another. The spins lie 7.9 Å or more apart and hardly couple, so they would be paramagnetic at all but the lowest temperatures.", "This is the lowest state found from six collinear starts. With the full k-points, and relaxed only where that promised a gain, the best other state, in which the share of Gd–Gd pairs that are opposed is all at 7.95 Å and all at 8.10 Å, lies within 0.1 meV per Gd of it."]}}